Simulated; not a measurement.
{"formula": "RbI3", "space_group": "Pnma", "property": "point defect", "of": {"defect": "interstitial H"}, "method": {"name": "r²SCAN+rVV10 supercell at one k-point, searched from several starting structures in PBEsol, corrected for its size, and set against HSE06's band edges", "program": "VASP 6.6.1, with our DFT code for the band edges and the permittivity, and pydefect 0.10.1 for the correction"}, "notes": ["Charges from +1 to −1 were calculated, in a supercell of 48 atoms whose images lie 9.7 Å apart. There, at one mean-value k-point, away from Γ, VASP relaxed twelve defect structures with PBEsol, and then, with r²SCAN+rVV10, the best at each charge that the defect held. A relaxation stops, often at its first step in the second functional, once it is predicted to gain under 4 meV more in the first or 8 meV in the second, and that gain is counted. One that runs out of steps may have up to 50 meV left. The size correction (after Kumagai and Oba) uses a static permittivity of 4.9 to 10.8 by axis.", "H₂ is taken as no richer than at 1000 K and 1 bar, and all else is at 0 K. Steam and hydrogen's other gaseous compounds are counted only as solids at 0 K, so in a crystal that hydrogen reduces easily the true formation energy is higher.", "The remaining notes are on the crystal's structure and ground state.", "The gap of a halide in r²SCAN+rVV10 is typically 25 to 35% too narrow, by our tests.", "With spin–orbit coupling a gap in r²SCAN+rVV10 is usually too narrow, so it needn't be nearer the real one than the gap without."], "caution": "Some of these results are doubtful; see the notes after them.", "values": {"host_band_gap_eV": 2.58, "stable_charges": [1, 0, -1], "transition_levels": [{"charges": "+1/0", "above_valence_band_eV": 1.08, "below_conduction_band_eV": 1.5}, {"charges": "0/-1", "above_valence_band_eV": 1.2, "below_conduction_band_eV": 1.39}], "formation_energy_with_fermi_level_at_valence_band_top_eV": {"+1": 0.35, "0": 1.43, "-1": 2.63}, "formation_energy_with_fermi_level_in_mid_gap_eV": 1.34, "growth_for_these_energies": {"favours_the_defect": "most", "chemical_potentials_from_elements_at_0_K_eV": {"H": -0.71}, "in_equilibrium_with": ["H₂ gas at 1000 K and 1 bar"]}, "unpaired_electrons": {"+1": 0, "0": 1, "-1": 0}, "capture_of_a_carrier": {"charge_before": 0, "captures": "electron", "zero_phonon_line_eV": 1.38, "relaxation_energy_eV": 0.71, "mean_phonon_energy_meV": 66, "huang_rhys_factor": null, "classical_barrier_to_nonradiative_capture_eV": 0.16, "emission_peak_if_radiative_eV": 0.67, "emission_width_at_300_K_eV": 0.55}}, "structure": {"cell": {"a": 10.742, "b": 6.556, "c": 9.73}, "sites": [["Rb", "4c", 0.1695, 0.25, 0.0272], ["I", "4c", 0.1253, 0.25, 0.5443], ["I", "4c", 0.3428, 0.25, 0.3468], ["I", "4c", 0.4228, 0.25, 0.7625]], "relaxed_in": "r²SCAN+rVV10", "starting_structure": "a calculated one from the Materials Project"}, "ground_state": {"method": "r²SCAN+rVV10", "program": "our DFT code", "energy_above_hull_meV_per_atom": 0, "magnetic_order": "none"}, "notes_on_the_results": {"notes": ["Aligned by the mean electrostatic potential, HSE06's valence-band top lies 0.37 eV below r²SCAN+rVV10's, and its conduction-band bottom 0.24 eV above r²SCAN+rVV10's, whose gap is 1.97 eV with the supercell's settings. These values leave out spin–orbit coupling, which narrows the ground state's gap by 0.15 eV. Unless it is said below, a deep level stays put while those edges move, so its depth changes by that edge's shift.", "At a charge of +1, it has 2 I at 1.91 to 1.95 Å. At a charge of 0, with one unpaired electron and 80% of the atoms' spin on two I, it has 2 I at 1.75 to 2.07 Å. At a charge of −1, it has 2 I at 1.77 to 1.95 Å, and 2 I atoms have moved 0.7 to 0.9 Å away from it.", "At a charge of 0 the defect can capture an electron from the conduction-band bottom, which frees 1.38 eV. The atoms then move, by 8.4 amu^½ Å in mass-weighted distance, and give 0.71 eV to phonons, so the emission peaks at 0.67 eV. Of that relaxation, 0.07 eV is the correction for the cell's size, mostly for the ions' polarisation beyond it. The motion and its forces are only those within the cell. By the forces that set off that motion, the phonons' mean energy is 66 meV, and so the Huang–Rhys factor is 11. That makes the band 0.51 eV wide at half its height in the cold, and 0.55 eV at 300 K. The two states' parabolas cross 0.16 eV up, which is the classical barrier to capture without light. Any error in HSE06's gap passes into these energies. Stiff modes rule the phonons' mean energy, and far softer ones the atoms' motion, so that Huang–Rhys factor can't be trusted. The electron is taken from its band's edge, though by this method it first traps itself in this crystal, by 0.95 eV, which would lower the zero-phonon line by as much. In our tests in GaN, this method's emission peaks were 0.15 to 0.9 eV too low.", "H is bonded at −1 as it is at +1, so it isn't a hydride there, and the two electrons are on the host.", "The charge 0 is stable by only 0.06 eV, which is within this method's error, so it may not be stable at all. Only its likeliest places were calculated, so a lower one may have been missed. Only the nearest neighbours are listed, so longer bonds may be left out. HSE06 often makes so wide a gap too narrow, by a few tenths of an eV or, in the widest, by over 2 eV, so levels may lie further from one edge or both than is given, and one just inside the true gap may be missed. The edges' error also passes into the formation energies of charged states, and of those with a shallow or localised carrier."], "on_the_method": {"known_error": "This sort of defect wasn't checked systematically, but donors' levels deeper than 0.1 eV were 0.4 eV from measured ones on average, and anion vacancies' 0.6 eV; formation energies were 0.5 eV off for Schottky and Frenkel pairs, nearly all in halides, and a like calculation of neutral oxygen vacancies was 0.8 eV off."}}, "run_times": {"this_property": ["Our DFT code, r²SCAN single point, 2 runs (16 atoms): 20 s (16 k-points) and 33 s (60 k-points) on 4 vCPUs (AMD EPYC).", "Our DFT code, r²SCAN single point with band energies, 3 runs (16 atoms, 16 k-points): from 17 s (bands at 27 k-points) to 28 s (bands at 54 k-points) on 16 vCPUs (AMD EPYC), summing to 71 s.", "Our DFT code, r²SCAN single point with band energies (16 atoms, 16 k-points, bands at 4 k-points): 17 s on 4 vCPUs (AMD EPYC).", "Our DFT code, HSE06 single point with band energies (16 atoms, 16 k-points, bands at 3 k-points): 3.0 min on 32 vCPUs (AMD EPYC).", "Our DFT code, r²SCAN single point with band energies (16 atoms, 45 k-points, bands at 4 k-points): 22 s on 4 vCPUs (AMD EPYC).", "Our DFT code, r²SCAN DFPT Γ-point phonons, permittivity and Born charges with their ground state (16 atoms, 24 k-points, further k-points of its own for the field's response): 46 s on 16 vCPUs (AMD EPYC).", "pydefect, finite-size charge corrections, 14 runs: 2 to 3 s each on 4 vCPUs, summing to 31 s.", "Its runs, timed or not, include those on the perfect crystal, and any on an element, but not those behind its hull of competing phases."]}}